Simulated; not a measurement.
{"formula": "Mg4HfPd15", "space_group": "P4/mmm", "property": "relaxed structure and formation energy", "method": {"name": "r²SCAN", "program": "dft", "known_error": "On alloys and other crystals with few anions or none in our tests, it missed measured formation enthalpies by 0.05 eV per atom and volumes by 1.5% on average. Its competing phases and elements may have used any of our builds. Put on one zero, their energies agreed within 0.13 meV per atom in nine of ten, but about one magnetic run in fifty ended in another state."}, "notes": ["A learned potential took the relaxation's first steps, and DFT finished it. No distortion of lower symmetry was looked for, except any that an order of spins or orbitals brings, so the crystal may be unstable against one.", "The values with spin–orbit coupling rest on a further run, with no atom moved. All the others leave it out.", "The hull is built from a list of measured and predicted phases of these elements, in the same method. Most of those were relaxed by a learned potential and then loosely by DFT, which in a few left the potential's cell as it was.", "In our tests the cohesive energies of 22 transition metals missed by 0.4 eV per atom on average, and a compound carries its elements' errors in proportion.", "The states at the Fermi level are averaged over about 0.1 eV.", "A label such as Mg1 counts that element's sites, in the structure's order.", "The formation energy is relative to hcp Mg, hcp Hf and fcc Pd (ferromagnetic in r²SCAN, unlike the real metal; the moments lower that metal by about 10 meV per Pd atom).", "Our list of phases has no other structure of this formula, so none was compared."], "structure": {"cell": {"a": 3.955, "c": 19.613}, "sites": [["Mg", "2g", 0, 0, 0.2022], ["Mg", "2g", 0, 0, 0.4001], ["Hf", "1a", 0, 0, 0], ["Pd", "1c", 0.5, 0.5, 0], ["Pd", "2e", 0, 0.5, 0.5], ["Pd", "2h", 0.5, 0.5, 0.2015], ["Pd", "2h", 0.5, 0.5, 0.4012], ["Pd", "4i", 0, 0.5, 0.1005], ["Pd", "4i", 0, 0.5, 0.3014]], "relaxed_in": "r²SCAN", "before_relaxation": {"source": "a calculated one from the Alexandria database", "space_group": "P4/mmm", "cell": {"a": 3.983, "c": 19.87}, "sites": [["Mg", "2g", 0, 0, 0.202], ["Mg", "2g", 0, 0, 0.4], ["Hf", "1a", 0, 0, 0], ["Pd", "1c", 0.5, 0.5, 0], ["Pd", "2e", 0, 0.5, 0.5], ["Pd", "2h", 0.5, 0.5, 0.2009], ["Pd", "2h", 0.5, 0.5, 0.4011], ["Pd", "4i", 0, 0.5, 0.1001], ["Pd", "4i", 0, 0.5, 0.3011]]}}, "values": {"formation_energy_eV_per_atom": -0.552, "energy_above_hull_meV_per_atom": 9, "cohesive_energy_eV_per_atom": 4.29, "band_gap_eV": 0.0, "states_at_fermi_level_per_eV_per_atom": 0.79, "unenhanced_sommerfeld_coefficient_mJ_per_K2_per_mol_of_atoms": 1.86, "density_g_per_cm3": 10.13, "volume_Å3_per_atom": 15.34, "magnetic_order": "none", "formation_energy_with_spin_orbit_eV_per_atom": -0.55, "band_gap_with_spin_orbit_eV": 0.0, "states_at_fermi_level_with_spin_orbit_per_eV_per_atom": 0.79, "dimensions_of_bonding": 3, "is_polar": false, "nearest_neighbours_Å": {"Mg–Pd": 2.77, "Pd–Pd": 2.77, "Hf–Pd": 2.79}, "neighbours": {"Mg1 and Mg2": "12 Pd at 2.77 to 2.81 Å [cuboctahedron]", "Hf": "12 Pd (8 at 2.79 and 4 at 2.80 Å) [cuboctahedron]", "Pd1": "8 Pd at 2.79 Å and 4 Hf at 2.80 Å [cuboctahedron]", "Pd2, Pd3 and Pd4": "8 Pd at 2.77 to 2.80 Å and 4 Mg at 2.78 to 2.80 Å [cuboctahedron]", "Pd5": "2 Hf at 2.79 Å, 8 Pd (2 at 2.79 and 6 at 2.80 Å) and 2 Mg at 2.81 Å [cuboctahedron]", "Pd6": "4 Mg at 2.77 Å and 8 Pd (4 at 2.78 and 4 at 2.80 Å) [cuboctahedron]"}, "shortest_distances_of_other_pairs_Å": {"Mg–Mg": 3.88, "Hf–Hf": 3.95, "Mg–Hf": 3.97}, "lowest_mixture_of_other_formulas": [{"formula": "MgPd3", "space_group": "I4/mmm", "share_of_atoms": 0.6, "formation_energy_eV_per_atom": -0.471, "structure_is_from": "the Materials Project"}, {"formula": "MgHfPd6", "space_group": "P4/mmm", "share_of_atoms": 0.4, "formation_energy_eV_per_atom": -0.697, "structure_is_from": "Alexandria"}], "energy_above_that_mixture_meV_per_atom": 9}, "notes_on_the_results": {"notes": ["The relaxed crystal is itself among the listed phases, one from Alexandria.", "No lower state came from starting with parallel or opposed spins."]}, "run_times": {"relaxation_and_ground_state": ["The learned potential PET-MAD, first guess at the structure, which DFT may not use (20 atoms): 16 s on 4 vCPUs (AMD EPYC).", "r²SCAN single point, 21 runs (20 atoms): from 17 s (100 k-points, light settings) to 1.8 min (100 k-points, spin-polarised, light settings) on 4 vCPUs, summing to 17 min.", "r²SCAN single point, 2 runs (20 atoms, 100 k-points, spin-polarised, light settings): 22 to 54 s each on 16 vCPUs (Intel Xeon).", "r²SCAN relaxation (20 atoms, 128 k-points, 4 steps): 33 s on 4 vCPUs (Intel Xeon Platinum 8488C).", "r²SCAN single point with band energies (20 atoms, 144 k-points, bands at 96 k-points): 87 s on 4 vCPUs (Intel Xeon 6975P-C).", "r²SCAN single point with density of states (20 atoms, 98 k-points, 784-point k-mesh for the density of states): 20 s on 16 vCPUs (AMD EPYC).", "r²SCAN+SOC single point with density of states (20 atoms, 98 k-points, 784-point k-mesh for the density of states): 73 s on 16 vCPUs (AMD EPYC).", "Together these used 2.0 vCPU-hours."]}}